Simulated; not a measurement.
{"material": "Mg on H-terminated diamond(001)", "family": "contacts to diamond", "design": {"semiconductor": "diamond", "face": "(001)", "contact": "Mg", "termination": "H"}, "name": "Mg on H-terminated diamond(001)", "semiconductor": "diamond", "semiconductor_face": "(001)", "contact": "Mg", "contact_structure": "hcp", "contact_space_group": "P6_3/mmc", "spin": "none, so any magnetic order is left out", "terminating_element": "H", "segregated_element": null, "method": "Periodic cells of alternating semiconductor and contact, each with two interfaces and its own orientation of the contact, which takes the strain. The learned potential PET-MAD chose each cell's endings and arrangement. Our DFT code then relaxed all but the semiconductor's middle in r²SCAN (PAW, 480 eV). A barrier joins r²SCAN's Fermi level to the bulk's HSE06 band edges through the electrostatic potential in that middle, with spin–orbit coupling in the valence edge. It and the interface energy are means of the cell's two interfaces. The interface energy is against the bulk semiconductor and the strained contact, whose strain energy is the learned potential's, at the chemical potentials given, which are in the middle of any range that is left free, and against the pure element for any added atoms. That with no reservoir has each cell at the potentials that favour it least, of those that the two crystals allow. A relaxation has settled once its forces are under 0.12 eV/Å and the next step promises under 0.03 eV, or once they are under 0.35 eV/Å and two steps have gained under 0.03 eV.", "check_against_measurements": {"summary": "This method failed its comparison with measurements on such contacts. Against published hole barriers of 38 contacts on bare or terminated diamond, it was 0.62 eV off (root mean square), and 0.31 eV too high on average. The difference between two contacts or terminations was 0.66 eV off, which ties with the 0.67 eV of predicting none. Compounds and interface energies are unchecked. That comparison came before terminated faces were made to keep their order, and a rerun of most of those cases was no better. The calculated gap is 5.30 eV, against a measured 5.47 (as quoted by Baumann and Nemanich, Journal of Applied Physics 83, 2072, 1998). So these values are this method's, and aren't known to be a real contact's.", "properties": {}}, "notes": ["with one cell, the barrier is that of the arrangement found, and another search could give a different one", "every interface is clean and at 0 K; the search lets the outer 3 to 4 Å of each crystal mix, which for a reactive metal can take up most or all of the contact, as that may be only 11 Å thick", "the search is short and can miss the lowest arrangement, and the barriers have no image lowering or band bending", "the k-mesh is shifted to leave out the zone's centre, so states at a band's very edge aren't sampled; a negative barrier means that the Fermi level lies in the band, and its size is rough", "VASP supplied the band edges' small steps from the k-mesh to the true extrema, and the spin–orbit shift", "each face has one terminating atom for each of its outer atoms, and the search favoured arrangements that keep that layer on it under the contact"], "caution": "Some of these results are doubtful; see the notes after them.", "electron_barrier_eV": 4.74, "hole_barrier_eV": 0.56, "hse06_band_gap_eV": 5.3, "interface_energy_J_per_m2": 0.79, "interface_energy_with_no_reservoir_J_per_m2": 0.79, "values_are": "means over the cells", "cells_without_a_result": 0, "barrier_standard_error_eV": 0.14, "barrier_standard_error_is": "from the 0.14 eV by which such a contact's cells usually scatter", "chemical_potentials_against_the_elements_eV": {"C": 0.0, "Mg": 0.0}, "cells": [{"contact_face": "(10-10)", "contact_strains_percent": [5.5, -2.3], "area_angstrom2": 50.7, "formula": "C168H16Mg30", "electron_barrier_eV": 4.74, "hole_barrier_eV": 0.56, "interface_energy_J_per_m2": 0.79, "k_mesh": [6, 4, 1], "largest_force_eV_per_angstrom": 0.272, "relaxation_settled": true, "thickest_mixed_layer_angstrom": 0.0, "contact_atoms": 30, "contact_atoms_over_3.6_angstrom_from_the_semiconductors": 30, "structure_from_the_learned_potential": {"lattice_angstrom": [[5.035, 0.0, 0.0], [0.0, 10.071, 0.0], [-2.386, -0.512, 37.561]], "species": ["Mg", "Mg", "Mg", "Mg", "Mg", "Mg", "Mg", "Mg", "Mg", "H", "H", "H", "H", "H", "H", "H", "H", "C", "C", "C", "C", "C", "C", "C", "C", "C", "C", "C", "C", "C", "C", "C", "C", "C", "C", "C", "C", "C", "C", "C", "C", "C", "C", "C", "C", "C", "C", "C", "C", "C", "C", "C", "C", "C", "C", "C", "C", "C", "C", "C", "C", "C", "C", "C", "C", "C", "C", "C", "C", "C", "C", "C", "C", "C", "C", "C", "C", "C", "C", "C", "C", "C", "C", "C", "C", "C", "C", "C", "C", "C", "C", "C", "C", "C", "C", "C", "C", "C", "C", "C", "C", "C", "C", "C", "C", "C", "C", "C", "C", "C", "C", "C", "C", "C", "C", "C", "C", "C", "C", "C", "C", "C", "C", "C", "C", "C", "C", "C", "C", "C", "C", "C", "C", "C", "C", "C", "C", "C", "C", "C", "C", "C", "C", "C", "C", "C", "C", "C", "C", "C", "C", "C", "C", "C", "C", "C", "C", "C", "C", "C", "C", "C", "C", "C", "C", "C", "C", "C", "C", "C", "C", "C", "C", "C", "C", "C", "C", "C", "C", "C", "C", "C", "C", "C", "C", "H", "H", "H", "H", "H", "H", "H", "H", "Mg", "Mg", "Mg", "Mg", "Mg", "Mg", "Mg", "Mg", "Mg", "Mg", "Mg", "Mg", "Mg", "Mg", "Mg", "Mg", "Mg", "Mg", "Mg", "Mg", "Mg"], "cartesian_positions_angstrom": [[4.989, 1.316, -15.782], [4.989, 4.671, -15.774], [4.989, 8.028, -15.776], [2.474, 1.315, -13.667], [2.475, 4.671, -13.657], [2.475, 8.028, -13.657], [4.993, 2.986, -13.13], [4.993, 9.711, -13.132], [4.994, 6.349, -13.129], [3.776, 6.296, -9.826], [1.246, 3.78, -9.836], [1.249, 1.257, -9.835], [3.791, 8.814, -9.815], [3.792, 3.775, -9.834], [1.25, 8.815, -9.819], [1.247, 6.292, -9.815], [3.796, 1.265, -9.833], [4.224, 6.294, -8.829], [0.812, 1.262, -8.833], [4.231, 8.813, -8.814], [4.23, 3.776, -8.832], [0.812, 3.78, -8.833], [0.802, 6.291, -8.817], [4.231, 1.267, -8.829], [0.812, 8.814, -8.818], [3.875, 2.522, -8.015], [1.167, 2.52, -8.02], [3.872, 5.035, -8.02], [3.868, 10.08, -8.018], [1.166, 0.008, -8.018], [1.166, 5.034, -8.014], [1.164, 7.552, -8.011], [3.871, 7.549, -8.015], [2.521, 2.517, -7.208], [2.515, 10.068, -7.204], [2.518, 5.041, -7.204], [2.522, 7.558, -7.205], [5.041, 2.521, -7.028], [5.035, 5.039, -7.027], [-0.002, 7.555, -7.022], [5.034, -0.002, -7.026], [2.52, 3.78, -6.284], [2.516, 6.301, -6.277], [2.52, 1.258, -6.282], [2.518, 8.811, -6.27], [0.004, 3.778, -6.176], [5.034, 6.294, -6.171], [5.036, 8.814, -6.17], [0.0, 1.261, -6.179], [1.278, 3.778, -5.337], [3.763, 3.776, -5.341], [1.272, 6.293, -5.336], [3.763, 1.26, -5.34], [3.761, 6.294, -5.334], [1.274, 1.256, -5.341], [3.764, 8.809, -5.333], [1.27, 8.811, -5.334], [3.766, 0.001, -4.452], [3.763, 5.033, -4.45], [1.27, 2.516, -4.452], [3.766, 2.519, -4.451], [1.268, 0.0, -4.449], [3.763, 7.552, -4.447], [1.272, 5.035, -4.448], [1.274, 7.551, -4.448], [2.518, 7.553, -3.561], [2.518, 0.0, -3.561], [2.518, 2.518, -3.561], [2.518, 5.036, -3.561], [0.0, 7.553, -3.561], [0.0, 0.0, -3.561], [0.0, 2.518, -3.561], [5.036, 5.036, -3.561], [2.518, 8.812, -2.67], [2.518, 1.259, -2.67], [2.518, 3.777, -2.67], [2.518, 6.294, -2.67], [0.0, 8.812, -2.67], [0.0, 1.259, -2.67], [5.036, 3.777, -2.67], [5.036, 6.294, -2.67], [3.777, 6.294, -1.78], [3.777, 8.812, -1.78], [3.777, 1.259, -1.78], [3.777, 3.777, -1.78], [1.259, 6.294, -1.78], [1.259, 8.812, -1.78], [1.259, 1.259, -1.78], [1.259, 3.777, -1.78], [3.777, 7.553, -0.89], [3.777, 10.071, -0.89], [3.777, 2.518, -0.89], [3.777, 5.036, -0.89], [1.259, 7.553, -0.89], [1.259, 10.071, -0.89], [1.259, 2.518, -0.89], [1.259, 5.036, -0.89], [0.0, 5.036, 0.0], [0.0, 7.553, 0.0], [0.0, 0.0, 0.0], [0.0, 2.518, 0.0], [2.518, 5.036, 0.0], [2.518, 7.553, 0.0], [2.518, 0.0, 0.0], [2.518, 2.518, 0.0], [0.0, 6.294, 0.89], [0.0, 8.812, 0.89], [0.0, 1.259, 0.89], [5.036, 3.777, 0.89], [2.518, 6.294, 0.89], [2.518, 8.812, 0.89], [2.518, 1.259, 0.89], [2.518, 3.777, 0.89], [1.259, 3.777, 1.78], [1.259, 6.294, 1.78], [1.259, 8.812, 1.78], [1.259, 1.259, 1.78], [3.777, 3.777, 1.78], [3.777, 6.294, 1.78], [3.777, 8.812, 1.78], [3.777, 1.259, 1.78], [1.259, 5.036, 2.67], [1.259, 7.553, 2.67], [1.259, 0.0, 2.67], [1.259, 2.518, 2.67], [3.777, 5.036, 2.67], [3.777, 7.553, 2.67], [3.777, 0.0, 2.67], [3.777, 2.518, 2.67], [2.518, 2.518, 3.561], [2.518, 5.036, 3.561], [2.518, 7.553, 3.561], [2.518, 0.0, 3.561], [5.036, 2.518, 3.561], [5.036, 5.036, 3.561], [5.036, 7.553, 3.561], [0.0, 0.0, 3.561], [2.52, 6.308, 4.451], [2.517, 1.272, 4.45], [5.034, 6.308, 4.45], [-0.004, 8.799, 4.452], [2.518, 8.798, 4.45], [2.518, 3.764, 4.448], [0.001, 3.763, 4.448], [-0.001, 1.272, 4.447], [1.258, 6.306, 5.334], [3.777, 1.268, 5.336], [3.774, 8.795, 5.339], [3.777, 3.765, 5.338], [3.777, 6.312, 5.342], [1.257, 1.275, 5.338], [1.259, 3.766, 5.336], [1.258, 8.798, 5.337], [1.26, 10.071, 6.173], [3.775, 10.068, 6.173], [3.774, 5.037, 6.175], [1.257, 5.037, 6.176], [1.259, 2.523, 6.279], [3.775, 2.514, 6.272], [3.774, 7.555, 6.285], [1.26, 7.55, 6.276], [5.035, -0.0, 7.02], [5.033, 5.034, 7.023], [2.517, 10.072, 7.024], [2.515, 5.035, 7.026], [5.032, 2.516, 7.204], [2.519, 2.514, 7.206], [5.038, 7.554, 7.206], [2.514, 7.551, 7.209], [2.515, 3.87, 8.016], [-0.002, 8.91, 8.013], [5.035, 3.87, 8.014], [2.517, 1.161, 8.017], [2.517, 8.909, 8.014], [0.002, 6.198, 8.015], [-0.005, 1.162, 8.014], [2.515, 6.197, 8.015], [3.775, 5.841, 8.823], [3.776, 0.807, 8.825], [1.257, 4.226, 8.825], [3.776, 9.264, 8.823], [3.776, 4.224, 8.823], [1.255, 0.806, 8.82], [1.256, 9.261, 8.824], [1.26, 5.841, 8.829], [3.772, 3.786, 9.824], [3.778, 6.273, 9.827], [3.776, 1.244, 9.826], [1.26, 3.79, 9.826], [3.774, 8.834, 9.827], [1.254, 1.245, 9.821], [1.257, 8.828, 9.826], [1.258, 6.272, 9.833], [0.085, 7.52, 13.248], [0.086, 0.801, 13.26], [0.086, 4.165, 13.261], [2.604, 2.483, 13.772], [2.604, 5.844, 13.78], [2.604, 9.194, 13.782], [0.088, 2.484, 15.895], [0.088, 9.195, 15.898], [0.088, 5.844, 15.896], [2.606, 0.806, 16.462], [2.606, 4.162, 16.461], [2.606, 7.519, 16.468], [0.086, 0.804, 18.55], [0.086, 4.162, 18.549], [0.086, 7.516, 18.552], [2.604, 2.484, 19.125], [2.604, 5.838, 19.129], [2.604, 9.196, 19.127], [0.085, 2.483, 21.211], [0.085, 5.837, 21.215], [0.085, 9.193, 21.213]]}, "structure_relaxed_in_r2scan": {"lattice_angstrom": [[5.035, 0.0, 0.0], [0.0, 10.071, 0.0], [-2.393, -0.51, 37.56]], "species": ["Mg", "Mg", "Mg", "Mg", "Mg", "Mg", "Mg", "Mg", "Mg", "H", "H", "H", "H", "H", "H", "H", "H", "C", "C", "C", "C", "C", "C", "C", "C", "C", "C", "C", "C", "C", "C", "C", "C", "C", "C", "C", "C", "C", "C", "C", "C", "C", "C", "C", "C", "C", "C", "C", "C", "C", "C", "C", "C", "C", "C", "C", "C", "C", "C", "C", "C", "C", "C", "C", "C", "C", "C", "C", "C", "C", "C", "C", "C", "C", "C", "C", "C", "C", "C", "C", "C", "C", "C", "C", "C", "C", "C", "C", "C", "C", "C", "C", "C", "C", "C", "C", "C", "C", "C", "C", "C", "C", "C", "C", "C", "C", "C", "C", "C", "C", "C", "C", "C", "C", "C", "C", "C", "C", "C", "C", "C", "C", "C", "C", "C", "C", "C", "C", "C", "C", "C", "C", "C", "C", "C", "C", "C", "C", "C", "C", "C", "C", "C", "C", "C", "C", "C", "C", "C", "C", "C", "C", "C", "C", "C", "C", "C", "C", "C", "C", "C", "C", "C", "C", "C", "C", "C", "C", "C", "C", "C", "C", "C", "C", "C", "C", "C", "C", "C", "C", "C", "C", "C", "C", "C", "H", "H", "H", "H", "H", "H", "H", "H", "Mg", "Mg", "Mg", "Mg", "Mg", "Mg", "Mg", "Mg", "Mg", "Mg", "Mg", "Mg", "Mg", "Mg", "Mg", "Mg", "Mg", "Mg", "Mg", "Mg", "Mg"], "cartesian_positions_angstrom": [[4.998, 1.314, -15.694], [4.998, 4.668, -15.696], [4.998, 8.03, -15.698], [2.482, 1.314, -13.637], [2.482, 4.668, -13.637], [2.481, 8.029, -13.638], [5.0, 2.993, -13.055], [4.999, 9.705, -13.061], [4.999, 6.35, -13.073], [3.792, 6.287, -9.844], [1.244, 3.774, -9.845], [1.246, 1.265, -9.85], [3.794, 8.809, -9.834], [3.794, 3.781, -9.844], [1.246, 8.811, -9.842], [1.24, 6.291, -9.842], [3.798, 1.261, -9.837], [4.222, 6.288, -8.837], [0.816, 1.262, -8.842], [4.225, 8.81, -8.828], [4.224, 3.778, -8.838], [0.811, 3.773, -8.84], [0.81, 6.292, -8.835], [4.228, 1.261, -8.83], [0.815, 8.813, -8.836], [3.864, 2.521, -8.024], [1.168, 2.517, -8.026], [3.864, 5.032, -8.023], [3.868, 10.072, -8.023], [1.17, 0.003, -8.028], [1.167, 5.03, -8.026], [1.168, 7.553, -8.027], [3.866, 7.548, -8.024], [2.515, 2.516, -7.217], [2.518, 10.069, -7.219], [2.516, 5.037, -7.218], [2.516, 7.554, -7.218], [5.035, 2.517, -7.033], [5.035, 5.035, -7.033], [0.0, 7.553, -7.034], [5.038, -0.001, -7.034], [2.517, 3.776, -6.292], [2.518, 6.295, -6.291], [2.518, 1.256, -6.291], [2.518, 8.813, -6.29], [-0.001, 3.776, -6.182], [5.035, 6.294, -6.182], [5.036, 8.811, -6.181], [0.0, 1.258, -6.181], [1.271, 3.776, -5.344], [3.762, 3.777, -5.343], [1.272, 6.294, -5.344], [3.763, 1.259, -5.343], [3.763, 6.294, -5.343], [1.272, 1.26, -5.343], [3.763, 8.813, -5.342], [1.273, 8.812, -5.342], [3.761, 0.0, -4.451], [3.763, 5.036, -4.451], [1.273, 2.518, -4.452], [3.762, 2.518, -4.452], [1.275, 0.001, -4.452], [3.762, 7.553, -4.452], [1.273, 5.035, -4.453], [1.272, 7.553, -4.452], [2.518, 7.553, -3.561], [2.518, 0.0, -3.561], [2.518, 2.518, -3.561], [2.518, 5.036, -3.561], [0.0, 7.553, -3.561], [0.0, 0.0, -3.561], [0.0, 2.518, -3.561], [5.036, 5.036, -3.561], [2.518, 8.812, -2.67], [2.518, 1.259, -2.67], [2.518, 3.777, -2.67], [2.518, 6.294, -2.67], [0.0, 8.812, -2.67], [0.0, 1.259, -2.67], [5.036, 3.777, -2.67], [5.036, 6.294, -2.67], [3.777, 6.294, -1.78], [3.777, 8.812, -1.78], [3.777, 1.259, -1.78], [3.777, 3.777, -1.78], [1.259, 6.294, -1.78], [1.259, 8.812, -1.78], [1.259, 1.259, -1.78], [1.259, 3.777, -1.78], [3.777, 7.553, -0.89], [3.777, 10.071, -0.89], [3.777, 2.518, -0.89], [3.777, 5.036, -0.89], [1.259, 7.553, -0.89], [1.259, 10.071, -0.89], [1.259, 2.518, -0.89], [1.259, 5.036, -0.89], [0.0, 5.036, 0.0], [0.0, 7.553, 0.0], [0.0, 0.0, 0.0], [0.0, 2.518, 0.0], [2.518, 5.036, 0.0], [2.518, 7.553, 0.0], [2.518, 0.0, 0.0], [2.518, 2.518, 0.0], [0.0, 6.294, 0.89], [0.0, 8.812, 0.89], [0.0, 1.259, 0.89], [5.036, 3.777, 0.89], [2.518, 6.294, 0.89], [2.518, 8.812, 0.89], [2.518, 1.259, 0.89], [2.518, 3.777, 0.89], [1.259, 3.777, 1.78], [1.259, 6.294, 1.78], [1.259, 8.812, 1.78], [1.259, 1.259, 1.78], [3.777, 3.777, 1.78], [3.777, 6.294, 1.78], [3.777, 8.812, 1.78], [3.777, 1.259, 1.78], [1.259, 5.036, 2.67], [1.259, 7.553, 2.67], [1.259, 0.0, 2.67], [1.259, 2.518, 2.67], [3.777, 5.036, 2.67], [3.777, 7.553, 2.67], [3.777, 0.0, 2.67], [3.777, 2.518, 2.67], [2.518, 2.518, 3.561], [2.518, 5.036, 3.561], [2.518, 7.553, 3.561], [2.518, 0.0, 3.561], [5.036, 2.518, 3.561], [5.036, 5.036, 3.561], [5.036, 7.553, 3.561], [0.0, 0.0, 3.561], [2.518, 6.308, 4.451], [2.517, 1.273, 4.452], [5.035, 6.308, 4.452], [0.002, 8.798, 4.451], [2.517, 8.798, 4.452], [2.518, 3.762, 4.452], [-0.001, 3.763, 4.452], [0.001, 1.273, 4.452], [1.259, 6.305, 5.342], [3.777, 1.272, 5.342], [3.778, 8.799, 5.342], [3.777, 3.764, 5.343], [3.777, 6.308, 5.342], [1.259, 1.276, 5.343], [1.259, 3.762, 5.343], [1.259, 8.8, 5.344], [1.259, 10.074, 6.181], [3.777, 10.071, 6.182], [3.777, 5.036, 6.182], [1.26, 5.034, 6.183], [1.26, 2.518, 6.294], [3.776, 2.518, 6.29], [3.776, 7.553, 6.291], [1.26, 7.552, 6.288], [5.036, -0.0, 7.034], [5.036, 5.035, 7.035], [2.518, 10.071, 7.035], [2.519, 5.034, 7.036], [5.034, 2.519, 7.218], [2.519, 2.52, 7.22], [5.037, 7.554, 7.216], [2.517, 7.556, 7.217], [2.517, 3.866, 8.029], [-0.0, 8.901, 8.027], [5.037, 3.865, 8.028], [2.518, 1.171, 8.025], [2.52, 8.901, 8.028], [-0.0, 6.207, 8.024], [0.001, 1.171, 8.025], [2.519, 6.206, 8.025], [3.778, 5.842, 8.831], [3.777, 0.815, 8.837], [1.259, 4.225, 8.84], [3.777, 9.262, 8.839], [3.777, 4.219, 8.84], [1.26, 0.808, 8.835], [1.26, 9.256, 8.838], [1.258, 5.848, 8.833], [3.775, 3.79, 9.847], [3.775, 6.269, 9.839], [3.774, 1.243, 9.845], [1.261, 3.795, 9.848], [3.775, 8.834, 9.846], [1.263, 1.237, 9.842], [1.262, 8.829, 9.846], [1.261, 6.275, 9.841], [0.087, 7.518, 13.178], [0.087, 0.803, 13.17], [0.087, 4.162, 13.17], [2.605, 2.483, 13.736], [2.605, 5.84, 13.736], [2.605, 9.197, 13.736], [0.087, 2.483, 15.801], [0.087, 9.198, 15.803], [0.087, 5.839, 15.803], [2.604, 0.805, 16.456], [2.604, 4.161, 16.456], [2.604, 7.518, 16.457], [0.086, 0.804, 18.521], [0.086, 4.161, 18.522], [0.086, 7.517, 18.523], [2.604, 2.482, 19.136], [2.604, 5.839, 19.137], [2.604, 9.197, 19.136], [0.086, 2.481, 21.198], [0.086, 5.839, 21.201], [0.086, 9.197, 21.199]]}}], "notes_on_the_results": {"notes": ["at hole barriers under 0.59 eV the Fermi level is inside r²SCAN's own valence band, whose holes may hold the barrier up"]}, "run_times": ["structure search with the learned potential PET-MAD (214 atoms): 1,445 s on 16 vCPUs (AMD EPYC).", "r²SCAN relaxation in our DFT code (214 atoms): 277 s on 16 vCPUs (AMD EPYC).", "r²SCAN single point in our DFT code (214 atoms): 1,475 s on 16 vCPUs (Intel Xeon)."]}